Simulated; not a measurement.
{"formula": "Mg3MnTe4", "space_group": "Pmn2_1", "property": "Bader charges", "method": {"name": "r²SCAN+rVV10, with Bader's analysis of the density", "program": "our DFT code", "known_error": "In our tests on over 100 crystals, our DFT code's and VASP's mean charges of an element differed by 0.01 e in the median, and by about 0.3 e at most, in perchlorates, where our DFT code's match a calculation with all the electrons."}, "notes": ["A Bader charge is not an oxidation state: in a salt it's usually smaller, and in an alloy it also counts how the atoms share the space.", "Our own script averages the atoms' charges, and gives any maximum of the density on a bond between two like atoms of a non-metal or metalloid to those atoms.", "The values leave out spin–orbit coupling.", "The remaining notes are on the crystal's structure and ground state.", "Without a U, the gap in r²SCAN+rVV10 of a compound with moments on an open d shell can be several times too narrow.", "With spin–orbit coupling a gap in r²SCAN+rVV10 is usually too narrow, so it needn't be nearer the real one than the gap without.", "r²SCAN+rVV10 can choose the wrong magnetic order, or give one to a crystal that really has none."], "caution": "The crystal's structure or ground state is in some doubt; see the notes after the results.", "values": {"mean_charges_e": {"Mg": 1.6, "Mn": 1.0, "Te": -1.45}, "mean_basin_volumes_Å3": {"Mg": 7.6, "Mn": 17.3, "Te": 55.7}}, "structure": {"cell": {"a": 9.067, "b": 7.847, "c": 7.399}, "sites": [["Mg", "2a", 0, 0.1649, 0], ["Mg", "4b", 0.2496, 0.3327, 0.4995], ["Mn", "2a", 0, 0.8326, 0.4994], ["Te", "2a", 0, 0.161, 0.6224], ["Te", "2a", 0, 0.8318, 0.1298], ["Te", "4b", 0.2468, 0.6688, 0.622]], "relaxed_in": "r²SCAN+rVV10", "starting_structure": "a calculated one from the Alexandria database"}, "ground_state": {"method": "r²SCAN+rVV10", "program": "our DFT code", "energy_above_hull_meV_per_atom": 14, "magnetic_order": "antiferromagnetic"}, "notes_on_the_results": {"notes": ["The remaining notes are on the crystal's structure and ground state.", "The ground state's band edges weren't searched for again with spin–orbit coupling, so its gap with that may be too wide."]}, "run_times": {"this_property": ["Our DFT code, r²SCAN+rVV10 single point with Bader charges (32 atoms, 40 k-points, spin-polarised): 2.0 min on 16 vCPUs (AMD EPYC)."]}}